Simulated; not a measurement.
{"formula": "Ca2YZn9", "space_group": "R-3m", "property": "Bader charges", "method": {"name": "r²SCAN, with Bader's analysis of the density", "program": "our DFT code", "known_error": "In our tests on over 100 crystals, our DFT code's and VASP's mean charges of an element differed by 0.01 e in the median, and by about 0.3 e at most, in perchlorates, where our DFT code's match a calculation with all the electrons."}, "notes": ["Sites are numbered by element in the order of the structure's list, and are given only where an element's atoms differ by 0.05 e or more.", "A Bader charge is not an oxidation state: in a salt it's usually smaller, and in an alloy it also counts how the atoms share the space.", "Our own script averages the atoms' charges, and gives any maximum of the density on a bond between two like atoms of a non-metal or metalloid to those atoms.", "Electrons between the atoms, as in an electride, count as an atom's unless the density has a maximum there."], "values": {"mean_charges_e": {"Ca": 1.3, "Y": 1.62, "Zn": -0.47}, "charges_of_unlike_sites_e": {"Zn1": -0.64, "Zn2": -0.31, "Zn3": -0.49}, "mean_basin_volumes_Å3": {"Ca": 13.9, "Y": 17.4, "Zn": 18.9}}, "structure": {"cell": {"a": 5.391, "c": 25.664}, "sites": [["Ca", "6c", 0, 0, 0.1424], ["Y", "3a", 0, 0, 0], ["Zn", "3b", 0, 0, 0.5], ["Zn", "6c", 0, 0, 0.3345], ["Zn", "18h", 0.1646, 0.8354, 0.2522]], "relaxed_in": "r²SCAN", "starting_structure": "a calculated one from the Alexandria database"}, "ground_state": {"method": "r²SCAN", "program": "our DFT code", "energy_above_hull_meV_per_atom": 24, "magnetic_order": "none"}, "run_times": {"this_property": ["Our DFT code, r²SCAN single point with Bader charges (12 atoms, 500 k-points): 33 s on 4 vCPUs (AMD EPYC)."]}}